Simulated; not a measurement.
{"formula": "YNbAl", "space_group": "P4/nmm", "property": "orbital make-up of the electronic states", "method": {"name": "r²SCAN, with Löwdin's projections of the states", "program": "our DFT code", "known_error": "In our tests on 61 crystals, our DFT code and VASP agreed within 0.05 eV on a centre and 1 point on a share nine times in ten, but another choice of orbitals often changes a share by 10 to 60% of itself, and typically moves a centre by 0.1 eV, or by 0.3 for an early metal's d and 0.7 for a metal's p."}, "notes": ["Our DFT code projects the states on free atoms' orbitals, made orthogonal by Löwdin's method, and our own script averages over energy, so counts and shares are approximate.", "A shell's centre is the mean energy of the middle 80% of its filled states, over all its element's atoms, and its marks are the means around their 10% and 90% points. Its count includes its share of the bonds, so a formally empty shell has one too.", "Energies are from the Fermi level, and states are counted down to −17 eV. A shell may have gaps between its marks, so its centre is a mean and needn't be a level. Weight in a distant band can pull a mark far out, and the centre too.", "Densities of states are of both spins, and are converged to about 5%, except beside narrow peaks and in dips. Those at the Fermi level are averaged over about 0.1 eV, so beside a steep edge they take in its tail.", "The rest of the states lies in shells that aren't named, such as most elements' outer s, or in no orbital, as between the atoms. Most metals' empty p shells aren't projected on, so their neighbours' counts and shares take in part of that weight.", "The d shell of Y is wide enough to take in part of the neighbours' states, so its weight in the filled states and at the Fermi level can be too high."], "structure": {"origin_choice": 2, "cell": {"a": 4.095, "c": 8.141}, "sites": [["Y", "2c", 0.25, 0.25, 0.3413], ["Nb", "2a", 0.75, 0.25, 0], ["Al", "2c", 0.25, 0.25, 0.7606]], "relaxed_in": "r²SCAN", "starting_structure": "a calculated one from the Alexandria database"}, "values": {"filled_shells": {"Y 4d": {"electrons_per_atom": 1.9, "centre_eV": -1.43, "lower_mark_eV": -4.3, "upper_mark_eV": -0.3}, "Nb 4d": {"electrons_per_atom": 4.3, "centre_eV": -1.45, "lower_mark_eV": -3.6, "upper_mark_eV": -0.4}, "Al 3p": {"electrons_per_atom": 2.4, "centre_eV": -1.65, "lower_mark_eV": -3.4, "upper_mark_eV": -0.5}}, "states_at_the_fermi_level_per_eV_per_atom": 0.56, "mean_states_per_eV_per_atom_in_ranges_from_the_fermi_level": {"−1.5 to 0 eV": 1.16, "−0.3 to 0 eV": 0.73, "0 to 0.3 eV": 0.95, "0 to 1.5 eV": 0.63}, "shares_at_the_fermi_level_percent": {"Nb 4d": 40, "Y 4d": 37, "Al 3p": 17, "the rest": 6}, "states_at_the_fermi_level_per_eV_per_atom_of_its_element": {"Y 4d": 0.62, "Nb 4d": 0.68, "Al 3p": 0.28}}, "ground_state": {"method": "r²SCAN", "program": "our DFT code", "energy_above_hull_meV_per_atom": 74, "magnetic_order": "none"}, "notes_on_the_results": {"notes": ["Within 1.5 eV of the Fermi level the density of states, per eV and atom and averaged over about 0.1 eV, is highest (1.92) at −0.75 eV. It stays above half of that from −1.18 to −0.43 eV. Within 1.5 eV of the Fermi level it is lowest (0.36) at +1.15 eV."]}, "run_times": {"this_property": ["Our DFT code, r²SCAN single point with density of states (6 atoms, 405 k-points, 2,048-point k-mesh for the density of states): 26 s on 4 vCPUs (AMD EPYC)."]}}